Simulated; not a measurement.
{"formula": "In2WO6", "space_group": "Pnnm", "property": "elastic stiffness", "method": {"name": "r²SCAN, from the stresses under strains of about 1% with the atoms relaxed, at 0 K", "program": "dft", "known_error": "In our tests of r²SCAN on semiconductors and insulators without moments, the bulk modulus was typically 6% from the measured one (167 crystals), and the shear modulus 4%, mostly too high (57)."}, "notes": ["The constants are the independent ones, in Voigt's notation, with x along a and y in the plane of a and b.", "The first three moduli are a polycrystal's, as Hill's means of Reuss's and Voigt's bounds, and they give the sound speeds and the Debye temperature. The hydrostatic bulk modulus is a single crystal's, in the limit of zero pressure. The minimum conductivity is Cahill's estimate of what vibrations alone would carry in the same solid fully disordered, at high temperature, and isn't the crystal's.", "An elastically stable crystal can still have unstable vibrations.", "The values leave out spin–orbit coupling.", "The remaining notes are on the crystal's structure and ground state.", "The gap in r²SCAN is typically 20 to 30% too narrow, by our tests."], "structure": {"cell": {"a": 5.083, "b": 5.355, "c": 8.822}, "sites": [["In", "4e", 0, 0, 0.1982], ["W", "2c", 0, 0.5, 0], ["O", "4g", 0.1872, 0.1961, 0], ["O", "8h", 0.2159, 0.6497, 0.1573]], "relaxed_in": "r²SCAN", "starting_structure": "a calculated one from the Alexandria database"}, "values": {"bulk_modulus_GPa": 121, "shear_modulus_GPa": 47.7, "young_modulus_GPa": 127, "poisson_ratio": 0.33, "elastically_stable": true, "elastic_constants_GPa": {"C11": 112, "C12": 81.5, "C13": 109, "C22": 253, "C23": 114, "C33": 243, "C44": 64.2, "C55": 44.4, "C66": 47.4}, "density_g_per_cm3": 7.05, "hydrostatic_bulk_modulus_GPa": 107, "bulk_modulus_bounds_GPa": [107, 135], "shear_modulus_bounds_GPa": [44.1, 51.4], "universal_anisotropy_index": 1.1, "bulk_over_shear_modulus": 2.54, "young_moduli_along_x_y_z_GPa": [58.2, 185, 131], "linear_compressibilities_along_x_y_z_per_TPa": [8.1, 1.42, -0.17], "longitudinal_sound_speed_km_per_s": 5.12, "transverse_sound_speed_km_per_s": 2.6, "mean_sound_speed_km_per_s": 2.92, "debye_temperature_K": 366, "minimum_lattice_thermal_conductivity_W_per_m_K": 1.0}, "ground_state": {"method": "r²SCAN", "program": "dft", "energy_above_hull_meV_per_atom": 84, "magnetic_order": "none"}, "notes_on_the_results": {"notes": ["The remaining notes are on the crystal's structure and ground state.", "The crystal lies 84 meV per atom above another structure of this formula, one built by analogy with a form of Fe₂WO₆, in space group Pbcn."]}, "run_times": {"this_property": ["r²SCAN relaxation in a fixed cell for the elastic constants, 7 runs (18 atoms, 72 k-points): from 9 s (2 steps) to 18 s (5 steps) on 16 vCPUs (Intel Xeon), summing to 97 s."]}}